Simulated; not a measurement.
{"formula": "K3Ag4F12", "space_group": "Im-3", "property": "electric field gradients and quadrupole couplings", "method": {"name": "r²SCAN", "program": "dft", "known_error": "In our tests on 74 crystals, 83 quadrupole couplings of various elements lay typically 10% from the measured ones, and within 25% four times in five, though small ones can be far off."}, "notes": ["The gradients are for atoms at rest. Vzz is the tensor's principal value of largest size. A coupling is the size of eQVzz/h, for the isotope's tabulated quadrupole moment Q (Stone, IAEA, INDC(NDS)-0833, 2021)."], "caution": "Some of these results are doubtful; see the notes after them.", "structure": {"cell": {"a": 8.51}, "sites": [["K", "6b", 0, 0.5, 0.5], ["Ag", "8c", 0.25, 0.25, 0.25], ["F", "24g", 0, 0.2537, 0.2669]], "relaxed_in": "r²SCAN", "starting_structure": "a calculated one from the Alexandria database"}, "values": {"sites": {"K": {"Vzz_1e21_V_per_m2": -0.69, "asymmetry": 0.84, "Vzz_axis": "along ⟨100⟩", "isotope": "39K", "quadrupole_coupling_size_MHz": 1.01, "highest_NQR_line_MHz": 0.56}, "Ag": {"Vzz_1e21_V_per_m2": -0.79, "asymmetry": 0.0}, "F": {"Vzz_1e21_V_per_m2": 18.0, "asymmetry": 0.05}}}, "ground_state": {"method": "r²SCAN", "program": "dft", "energy_above_hull_meV_per_atom": 3, "magnetic_order": "none"}, "notes_on_the_results": {"notes": ["At Ag and F, a coarser mesh of k-points may change the gradient by up to a quarter, or by 0.04 × 10²¹ V/m² where it is small.", "Where the asymmetry is near 1, Vzz's sign and axis say little.", "The remaining notes are on the crystal's structure and ground state.", "By the formula's charges, there are holes on its Ag or its anions, which r²SCAN may spread too far. So the real crystal may have moments or a gap, as most other salts with such holes do in our calculations."]}, "run_times": {"this_property": ["r²SCAN single point with electric field gradients (19 atoms, 9×9×9 k-mesh): 8 s on 16 vCPUs (AMD EPYC).", "r²SCAN single point with electric field gradients (19 atoms, 256 k-points): 14 s on 4 vCPUs (Intel Xeon).", "Together these used 3.1 vCPU-minutes."]}}